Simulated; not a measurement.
{"material": "amorphous SiO₂/largely crystalline HfO₂ with an oxide layer of 75% La and 25% B", "family": "dipole layers between amorphous silica and largely crystalline hafnia", "design": {"dopant": "B", "codopant": "La", "share": 75}, "added_cations_1e14_per_cm2": {"B": 1.81, "La": 5.44}, "method": "Learned potentials made this structure. NEP89 quenched the two films, and PET-MAD relaxed them, and then, with every mass set to 25 u, melted the middle of the stack at 5000 K, held it at 3200 K for 4.5 ps, cooled it to 1400 K in 9 ps and then to 100 K, and relaxed it. r²SCAN at 500 eV (PAW, Γ point, dipole correction) then relaxed it for up to 12 steps, towards 0.12 eV/Å. Atoms tagged 0 stayed where the potentials put them, and those tagged 2 moved as one body. The undoped stacks' and crystalline oxides' values were calculated beforehand in the DFT code, with the same PAW files. A threshold shift is the vacuum step of a blank, which is the same stack with a layer of HfO₂, less this stack's.", "check_against_measurements": "This method missed its check: for six elements, differences between mean shifts were 0.32 V off, where 0.25 was allowed and predicting no change gives 0.44. That supports a large change's direction, and not its size. The other quantities are unchecked.", "limits": "There is no silicon channel, gate metal or fixed charge, and the layer was put at the interface by hand. The potentials have no explicit long-range electrostatics. PET-MAD's energies favour large dipoles more than r²SCAN's do, so it probably exaggerates differences between layers. The slab's free faces can set its gap. The melt's height is fixed by an assumed volume for each oxide, which the added thickness mostly repeats.", "note": "This is one small glass. Its step scatters from glass to glass by 0.6 to 1.2 V, depending on the layer, so only the mean of many is a prediction. A state's shares are as the DFT code divides it among the atoms, and another division would give other shares.", "zero_of_the_shifts": "The blank only adds HfO₂ to HfO₂, which should shift nothing, yet its vacuum step lies 0.26 ± 0.05 V from that of the stack with no layer, for an unknown cause. So the zero of these shifts is unsure by about that much, and those from the blank were mostly more negative than the measured ones.", "threshold_shift_of_all_cells_V": {"mean": -0.609, "standard_error": 0.068, "cells": 127, "mean_from_the_stack_with_no_layer": -0.345}, "r2SCAN": {"vacuum_step_hafnia_less_silica_eV": -1.852, "slab_gap_eV": 1.834, "highest_filled_state_shares": {"O": 0.95, "Si": 0.05, "Hf": 0.0, "La": 0.0, "B": 0.0}, "lowest_empty_state_shares": {"O": 0.41, "Si": 0.0, "Hf": 0.57, "La": 0.02, "B": 0.0}, "threshold_shift_V": 0.333, "largest_force_left_eV_per_angstrom": 0.07, "dopants": {"B": {"effective_coordination_number": 2.97, "oxygen_bond_angstrom": 1.368, "share_of_its_oxygens_on_Si": 0.33, "share_of_its_oxygens_on_Hf": 0.67}, "La": {"effective_coordination_number": 5.45, "oxygen_bond_angstrom": 2.391, "share_of_its_oxygens_on_Si": 0.39, "share_of_its_oxygens_on_Hf": 0.7}}, "Si_O_Si_bridges": 40, "oxygens_on_one_Si": 15, "O_O_bonds": 0}, "structure_from_the_learned_potentials": {"cell_angstrom": [10.5, 10.5, 30.0], "elements": "O Si O Si O O O Si O O Si Si O O Si Si O Si O Si O O O O O O Si O O Si Si O Si O O O O O O O O O Si O Si Si Si Si O O O O O O O O Si Si O O O O Si Si O O Si O O O O Si O O Hf O Hf O O O O O O O Hf Hf O Hf O O O O O O O O O O O Hf O Hf O O O Hf Hf O Hf O Hf O O O O Hf O O O O O Hf Hf Hf O Hf O Hf O O O O O Hf Hf O Hf Hf Hf O Hf O Hf O O O O La O La O O O O B La O O La O La O La B", "tags": "10011010111001110001011000111001110010000001100101111000100010110011111012112111111111122212211122222221211122212221212122211111222121122221112211111111111111111111", "positions_angstrom": [[2.381, 8.348, 13.351], [8.084, 5.656, 6.892], [2.458, 1.23, 8.088], [9.561, 0.61, 11.948], [4.197, 6.324, 10.237], [4.621, 7.228, 5.797], [2.777, 2.926, 10.108], [8.967, 0.831, 7.476], [5.588, 6.578, 12.417], [6.545, 8.851, 11.393], [4.405, 2.756, 10.744], [7.81, 8.662, 7.093], [7.625, 8.585, 8.726], [0.461, 6.6, 12.999], [4.408, 5.719, 11.707], [7.718, 8.591, 10.331], [8.011, 5.58, 8.52], [2.859, 3.557, 6.059], [8.404, 7.239, 6.565], [1.922, 7.041, 12.548], [5.014, 1.647, 7.534], [1.078, 5.317, 15.447], [8.861, 1.969, 11.424], [6.356, 9.006, 6.461], [0.539, 3.223, 8.256], [4.599, 8.04, 8.26], [7.615, 3.567, 14.627], [9.002, 4.586, 10.703], [7.455, 8.014, 13.626], [5.016, 5.669, 6.211], [3.93, 6.607, 8.686], [3.009, 0.234, 14.186], [1.251, 7.365, 9.497], [4.716, 4.157, 11.53], [9.648, 1.973, 6.527], [4.716, 5.544, 7.789], [0.543, 0.486, 11.138], [10.43, 6.488, 9.244], [6.643, 5.344, 6.127], [5.637, 10.237, 9.05], [2.336, 6.854, 8.444], [2.965, 3.714, 7.67], [6.07, 1.26, 8.682], [7.797, 3.83, 12.992], [6.065, 8.094, 12.772], [10.417, 3.417, 6.738], [4.815, 8.59, 6.731], [2.045, 4.155, 15.992], [9.85, 0.458, 8.77], [9.049, 9.73, 10.857], [3.309, 8.7, 15.836], [6.667, 4.702, 15.251], [3.064, 5.868, 12.628], [3.967, 4.629, 5.464], [7.546, 1.38, 8.034], [0.984, 8.976, 9.336], [3.441, 9.165, 14.283], [3.644, 0.997, 6.946], [3.87, 9.921, 6.516], [9.304, 4.615, 6.507], [4.105, 1.671, 11.877], [1.226, 3.705, 5.755], [8.97, 5.921, 9.782], [9.017, 3.532, 11.937], [8.76, 9.914, 6.688], [3.258, 1.998, 5.699], [0.004, 10.083, 9.881], [4.917, 8.864, 13.597], [5.683, 2.441, 9.81], [1.799, 7.357, 10.982], [9.803, 0.502, 13.485], [2.073, 2.758, 8.622], [6.382, 4.711, 19.499], [3.251, 9.004, 22.714], [10.121, 5.303, 14.203], [8.726, 5.285, 20.41], [1.499, 7.89, 23.0], [1.588, 7.63, 20.838], [8.437, 4.702, 17.599], [3.39, 9.965, 18.534], [8.479, 7.758, 20.868], [1.124, 5.242, 19.923], [5.122, 2.327, 20.805], [5.169, 6.164, 17.14], [3.158, 0.565, 20.297], [3.12, 6.372, 20.354], [3.216, 6.853, 18.261], [10.25, 10.477, 24.103], [8.498, 4.075, 24.529], [4.997, 4.074, 24.536], [9.171, 3.749, 15.147], [8.501, 1.269, 24.478], [1.502, 9.329, 24.526], [4.937, 10.256, 20.739], [6.486, 10.276, 18.56], [3.498, 4.53, 19.644], [10.249, 9.005, 22.713], [8.498, 9.327, 24.528], [4.999, 6.517, 24.479], [3.251, 5.224, 24.105], [10.246, 1.227, 22.518], [3.251, 10.474, 24.105], [1.496, 6.519, 24.472], [8.449, 2.432, 20.967], [1.495, 1.27, 24.475], [10.186, 1.142, 20.475], [10.243, 6.673, 20.367], [5.078, 2.637, 17.163], [6.75, 10.475, 24.105], [3.252, 3.755, 22.714], [8.498, 2.639, 23.003], [8.573, 10.474, 20.247], [6.745, 3.756, 22.715], [3.251, 1.228, 22.523], [5.0, 9.326, 24.532], [1.621, 3.451, 19.21], [6.744, 6.478, 22.523], [8.364, 7.139, 10.685], [6.747, 9.006, 22.713], [1.177, 10.395, 19.955], [10.249, 6.477, 22.518], [8.498, 7.89, 23.002], [6.748, 5.224, 24.107], [4.998, 3.289, 19.061], [3.183, 2.067, 18.924], [7.167, 5.907, 16.764], [7.08, 7.255, 18.542], [6.9, 6.462, 20.374], [1.502, 4.077, 24.528], [3.251, 6.478, 22.521], [5.003, 1.268, 24.481], [5.284, 0.065, 16.21], [8.501, 6.516, 24.472], [6.614, 1.27, 16.915], [8.359, 3.679, 19.298], [10.25, 3.753, 22.713], [4.999, 7.888, 23.004], [1.501, 2.639, 23.001], [10.25, 5.225, 24.102], [10.262, 7.586, 18.611], [6.619, 0.789, 20.42], [4.959, 7.179, 20.679], [4.998, 2.638, 23.005], [6.748, 1.23, 22.521], [7.171, 7.912, 16.024], [10.162, 2.627, 19.034], [10.412, 3.754, 12.752], [5.114, 8.664, 17.57], [7.276, 2.079, 15.127], [1.589, 8.789, 17.768], [8.521, 0.469, 16.955], [1.501, 2.346, 20.901], [1.379, 3.241, 17.162], [6.931, 2.232, 18.851], [7.8, 7.57, 14.857], [8.534, 9.117, 18.374], [2.43, 3.04, 14.875], [8.722, 6.553, 15.059], [3.235, 1.165, 16.493], [1.05, 0.165, 16.673], [9.991, 1.522, 15.735], [3.245, 4.943, 16.734], [2.182, 1.873, 12.8], [3.853, 5.973, 17.361]]}, "structure_after_r2SCAN": {"cell_angstrom": [10.5, 10.5, 30.0], "elements": "O Si O Si O O O Si O O Si Si O O Si Si O Si O Si O O O O O O Si O O Si Si O Si O O O O O O O O O Si O Si Si Si Si O O O O O O O O Si Si O O O O Si Si O O Si O O O O Si O O Hf O Hf O O O O O O O Hf Hf O Hf O O O O O O O O O O O Hf O Hf O O O Hf Hf O Hf O Hf O O O O Hf O O O O O Hf Hf Hf O Hf O Hf O O O O O Hf Hf O Hf Hf Hf O Hf O Hf O O O O La O La O O O O B La O O La O La O La B", "tags": "10011010111001110001011000111001110010000001100101111000100010110011111012112111111111122212211122222221211122212221212122211111222121122221112211111111111111111111", "positions_angstrom": [[2.276, 8.176, 13.374], [8.084, 5.656, 6.892], [2.458, 1.23, 8.088], [9.5, 0.539, 11.909], [4.183, 6.279, 10.228], [4.621, 7.228, 5.797], [2.774, 2.898, 10.108], [8.967, 0.831, 7.476], [5.619, 6.44, 12.382], [6.543, 8.788, 11.45], [4.41, 2.702, 10.719], [7.81, 8.662, 7.093], [7.625, 8.585, 8.726], [0.44, 6.362, 12.998], [4.405, 5.635, 11.68], [7.67, 8.57, 10.324], [8.011, 5.58, 8.52], [2.859, 3.557, 6.059], [8.404, 7.239, 6.565], [1.868, 6.884, 12.526], [5.014, 1.647, 7.534], [1.03, 5.013, 15.457], [8.809, 1.872, 11.314], [6.356, 9.006, 6.461], [0.539, 3.223, 8.256], [4.599, 8.04, 8.26], [7.637, 3.233, 14.572], [8.997, 4.557, 10.696], [7.424, 7.825, 13.675], [5.016, 5.669, 6.211], [3.93, 6.607, 8.686], [2.995, 0.005, 14.166], [1.247, 7.361, 9.494], [4.714, 4.08, 11.529], [9.648, 1.973, 6.527], [4.716, 5.544, 7.789], [0.506, 0.445, 11.136], [10.43, 6.488, 9.244], [6.643, 5.344, 6.127], [5.637, 10.237, 9.05], [2.336, 6.854, 8.444], [2.965, 3.714, 7.67], [6.07, 1.26, 8.682], [7.813, 3.628, 12.96], [6.068, 7.947, 12.773], [10.417, 3.417, 6.738], [4.815, 8.59, 6.731], [1.963, 3.82, 15.994], [9.85, 0.458, 8.77], [9.024, 9.683, 10.831], [3.263, 8.43, 15.81], [6.639, 4.323, 15.197], [3.055, 5.768, 12.592], [3.967, 4.629, 5.464], [7.546, 1.38, 8.034], [0.984, 8.976, 9.336], [3.398, 8.932, 14.265], [3.644, 0.997, 6.946], [3.87, 9.921, 6.516], [9.304, 4.615, 6.507], [4.126, 1.583, 11.825], [1.226, 3.705, 5.755], [8.969, 5.911, 9.783], [9.002, 3.415, 11.85], [8.76, 9.914, 6.688], [3.258, 1.998, 5.699], [-0.02, 10.058, 9.865], [4.866, 8.645, 13.586], [5.696, 2.455, 9.792], [1.751, 7.308, 10.99], [9.739, 0.405, 13.441], [2.073, 2.758, 8.622], [6.357, 4.21, 19.558], [3.238, 8.446, 22.691], [10.112, 5.016, 14.153], [8.73, 4.803, 20.353], [1.485, 7.331, 22.976], [1.573, 7.141, 20.829], [8.312, 4.185, 17.561], [3.394, 9.572, 18.487], [8.469, 7.255, 20.852], [1.119, 4.779, 19.905], [5.069, 1.791, 20.772], [5.147, 5.756, 17.066], [3.186, 0.121, 20.265], [3.11, 5.903, 20.33], [3.222, 6.444, 18.246], [10.236, 9.918, 24.079], [8.485, 3.516, 24.505], [4.984, 3.515, 24.513], [9.194, 3.423, 15.081], [8.487, 0.71, 24.454], [1.488, 8.77, 24.503], [4.942, 9.752, 20.685], [6.474, 9.83, 18.493], [3.49, 4.077, 19.614], [10.235, 8.446, 22.69], [8.484, 8.768, 24.505], [4.985, 5.959, 24.456], [3.237, 4.666, 24.081], [10.233, 0.669, 22.495], [3.238, 9.915, 24.082], [1.482, 5.96, 24.448], [8.425, 1.91, 20.939], [1.482, 0.711, 24.452], [10.187, 0.645, 20.443], [10.236, 6.207, 20.332], [5.088, 2.236, 17.138], [6.736, 9.916, 24.082], [3.238, 3.196, 22.69], [8.484, 2.08, 22.979], [8.58, 9.979, 20.172], [6.732, 3.197, 22.692], [3.237, 0.669, 22.499], [4.986, 8.767, 24.509], [1.597, 2.996, 19.196], [6.73, 5.92, 22.5], [8.335, 7.117, 10.676], [6.733, 8.448, 22.689], [1.2, 9.921, 19.949], [10.235, 5.918, 22.495], [8.484, 7.331, 22.979], [6.734, 4.665, 24.083], [4.982, 2.82, 19.051], [3.158, 1.638, 18.884], [7.144, 5.486, 16.715], [7.056, 6.768, 18.524], [6.892, 5.976, 20.351], [1.488, 3.518, 24.505], [3.237, 5.919, 22.498], [4.989, 0.71, 24.458], [5.284, -0.309, 16.131], [8.487, 5.957, 24.449], [6.617, 0.866, 16.847], [8.338, 3.189, 19.283], [10.237, 3.194, 22.69], [4.986, 7.329, 22.98], [1.487, 2.08, 22.978], [10.236, 4.666, 24.078], [10.257, 7.131, 18.582], [6.625, 0.286, 20.372], [4.95, 6.682, 20.7], [4.985, 2.079, 22.982], [6.734, 0.671, 22.498], [7.172, 7.554, 16.059], [10.144, 2.149, 19.015], [10.414, 3.56, 12.656], [5.082, 8.264, 17.489], [7.306, 1.743, 15.095], [1.573, 8.408, 17.764], [8.511, 0.049, 16.91], [1.481, 1.866, 20.878], [1.303, 2.888, 17.154], [6.902, 1.758, 18.833], [7.764, 7.262, 14.854], [8.498, 8.637, 18.287], [2.312, 2.722, 14.858], [8.663, 6.213, 14.993], [3.214, 0.806, 16.464], [1.027, -0.2, 16.687], [9.98, 1.181, 15.742], [3.204, 4.538, 16.732], [2.202, 1.658, 12.735], [3.84, 5.562, 17.337]]}, "run_times": ["melt and quench of 2 cells with the learned potential PET-MAD, 64 runs (164 atoms): 2,073 to 5,187 s each on 4 vCPUs (AMD EPYC, Intel Xeon).", "r²SCAN relaxation, 127 runs (164 atoms): 141 to 1,256 s each on 16 vCPUs (AMD EPYC, Intel Xeon).", "HSE06 single point, 4 runs (164 atoms): 614 to 1,033 s each on 16 vCPUs (Intel Xeon)."]}